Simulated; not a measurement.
{"formula": "Mn2VGa", "space_group": "Fm-3m", "property": "vacancy", "of": {"defect": "Ga vacancy", "ends_as": "V on Ga's site beside a vacancy of V", "charge": 0}, "method": {"name": "r²SCAN supercell, relaxed in a fixed cell", "program": "dft", "known_error": "In 25 pure metals the vacancy's energy was 0.3 eV from the measured one on average and up to 1.1 eV off; no alloy or metallic compound was checked, and of magnetic compounds only two oxides, whose O vacancies were 0.3 and 0.9 eV too high."}, "notes": ["Those differ slightly, which adds to the error of any difference between the runs, and can by itself fail a check.", "It is in a ferrimagnetic supercell of 64 atoms that repeats every 10.5 Å.", "In the compound the chemical potential of Ga is at most its element's, and wherever it is lower, the vacancy costs less by as much.", "The remaining notes are on the crystal's structure and ground state.", "r²SCAN can give a metal moments that are too large, or that the real one lacks, and can choose the wrong order.", "r²SCAN's large moments on Mn made several metals' volumes over 5% too large in our tests."], "structure": {"cell": {"a": 6.052}, "sites": [["Mn", "8c", 0.25, 0.25, 0.25], ["V", "4a", 0, 0, 0], ["Ga", "4b", 0.5, 0.5, 0.5]], "relaxed_in": "r²SCAN", "starting_structure": "a calculated one from the Materials Project"}, "values": {"formation_energy_with_its_atom_put_in_its_element_eV": 1.94, "the_same_with_no_atom_moved_eV": 3.2, "element_as": "α-Ga (space group Cmce)", "change_of_net_moment_muB": 0.2}, "ground_state": {"method": "r²SCAN", "program": "dft", "energy_above_hull_meV_per_atom": 0, "magnetic_order": "ferrimagnetic"}, "notes_on_the_results": {"notes": ["Relaxing moves the nearest atoms: 8 Mn by 0.06 Å inwards; 6 V by between 3.01 Å inwards and 0.05 Å outwards. One V atom moves into the empty site and leaves its own, so the defect is an antisite beside a vacancy of V. The distances that shorten by 0.4 Å or more, to under 3.6 Å, are 4 Mn–V from 5.02 to 2.55 Å, 4 V–V from 4.28 to 3.06 Å and 1 V–V from 6.05 to 3.06 Å.", "A learned potential (PET-OMat) gave DFT its first guess, and found no other low minimum by pushing the atoms around this vacancy. The potential also relaxed nearby atoms of other elements into the empty site. Only its lowest result was a further starting structure for DFT, with one V moved in from 3.0 Å away. That led to the lowest form. A form with the site still empty could persist behind a barrier, which wasn't calculated. Such a search can miss a still lower form. Also relaxed: the same site from its first guess, 0.65 eV higher (its largest move is Mn's 0.16 Å)."]}, "run_times": {"this_property": ["The learned potential PET-OMat, relaxations of a supercell with a vacancy (63 atoms, 1 defect position): 31 s on 16 vCPUs (AMD EPYC).", "r²SCAN relaxation in a fixed cell (63 atoms, 3×3×3 k-mesh, spin-polarised, 4 steps): 20 s on 16 vCPUs (AMD EPYC).", "r²SCAN single point, 2 runs (4 atoms, spin-polarised): 9 s (432 k-points) and 19 s (3,456 k-points) on 4 vCPUs (Intel Xeon).", "r²SCAN single point, 2 runs (63 atoms, spin-polarised): 15 s (3×3×3 k-mesh) and 3.1 min (6×6×6 k-mesh) on 16 vCPUs.", "r²SCAN relaxation in a fixed cell, 2 runs (3×3×3 k-mesh, spin-polarised): 3.9 min (64 atoms, 4 steps) and 5.2 min (63 atoms, 5 steps) on 16 vCPUs (Intel Xeon).", "r²SCAN single point (63 atoms, 3×3×3 k-mesh, spin-polarised): 3.9 min on 16 vCPUs (Intel Xeon).", "r²SCAN single point (63 atoms, 6×6×6 k-mesh, spin-polarised): 12 min on 16 vCPUs (Intel Xeon).", "r²SCAN single point (63 atoms, 3×3×3 k-mesh, spin-polarised): 8.2 min on 4 vCPUs (Intel Xeon).", "Together these used 8.3 vCPU-hours.", "Its runs, timed or not, include those on the perfect crystal, but not any shared ones behind its element's energy.", "Besides those, the learned potential PET-OMat, relaxations with an atom of another element moved into the empty site: 3 min on 16 vCPUs (Intel Xeon), for 64 vacancies at once."]}}